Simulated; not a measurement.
{"formula": "Sr2Au7Sn", "space_group": "P-4m2", "property": "Bader charges", "method": {"name": "r²SCAN, with Bader's analysis of the density", "program": "our DFT code", "known_error": "In our tests on over 100 crystals, our DFT code's and VASP's mean charges of an element differed by 0.01 e in the median, and by about 0.3 e at most, in perchlorates, where our DFT code's match a calculation with all the electrons."}, "notes": ["Sites are numbered by element in the order of the structure's list, and are given only where an element's atoms differ by 0.05 e or more.", "A Bader charge is not an oxidation state: in a salt it's usually smaller, and in an alloy it also counts how the atoms share the space.", "Our own script averages the atoms' charges, and gives any maximum of the density on a bond between two like atoms of a non-metal or metalloid to those atoms.", "Electrons between the atoms, as in an electride, count as an atom's unless the density has a maximum there.", "The values leave out spin–orbit coupling."], "structure": {"cell": {"a": 4.266, "c": 12.723}, "sites": [["Sr", "2g", 0, 0.5, 0.237], ["Au", "1a", 0, 0, 0], ["Au", "1b", 0.5, 0.5, 0], ["Au", "1c", 0.5, 0.5, 0.5], ["Au", "2g", 0, 0.5, 0.6483], ["Au", "2g", 0, 0.5, 0.8575], ["Sn", "1d", 0, 0, 0.5]], "relaxed_in": "r²SCAN", "starting_structure": "a calculated one from the Alexandria database"}, "values": {"mean_charges_e": {"Sr": 1.49, "Au": -0.51, "Sn": 0.59}, "charges_of_unlike_sites_e": {"Au1": -0.27, "Au2": -0.26, "Au3": -0.49, "Au4": -0.72, "Au5": -0.56}, "mean_basin_volumes_Å3": {"Sr": 19.0, "Au": 24.5, "Sn": 22.0}}, "ground_state": {"method": "r²SCAN", "program": "our DFT code", "energy_above_hull_meV_per_atom": 40, "magnetic_order": "none"}, "run_times": {"this_property": ["Our DFT code, r²SCAN single point with Bader charges (10 atoms, 384 k-points): 38 s on 4 vCPUs (AMD EPYC)."]}}